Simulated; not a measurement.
{"formula": "ScRu6Ge6", "space_group": "P6/mmm", "property": "electric field gradients and quadrupole couplings", "method": {"name": "r²SCAN", "program": "dft", "known_error": "In our tests on 74 crystals, none a known magnet or with a U, 83 quadrupole couplings lay typically 10% from the measured ones, but small ones can be far off, and in four salts with nearly degenerate d orbitals Fe's Mössbauer splittings were mostly 1.6 to 3 times too large."}, "notes": ["The gradients are for atoms at rest. Vzz is the tensor's principal value of largest size. A coupling is the size of eQVzz/h, for the isotope's tabulated quadrupole moment Q (Stone, IAEA, INDC(NDS)-0833, 2021). A site's number counts its element's sites in the structure's order.", "The gradients are those of the magnetic state, whose order, uneven filling of the orbitals or slight distortion can give a site a gradient or an asymmetry that the structure's symmetry forbids. Where it makes a site's atoms differ, the largest is given. An NQR line leaves out the hyperfine field of that order, which would split it.", "The remaining notes are on the crystal's structure and ground state.", "r²SCAN can give a metal moments that are too large, or that the real one lacks, and can choose the wrong order."], "caution": "Some of these results are doubtful; see the notes after them.", "values": {"sites": {"Sc": {"Vzz_1e21_V_per_m2": -2.26, "asymmetry": 0.0, "Vzz_axis": "along c (towards a neighbouring Ge)", "isotope": "45Sc", "quadrupole_coupling_size_MHz": 12.0, "highest_NQR_line_MHz": 2.57}, "Ru": {"Vzz_1e21_V_per_m2": 4.6, "asymmetry": 0.9, "isotope": "101Ru", "quadrupole_coupling_size_MHz": 51.1, "highest_NQR_line_MHz": 13.7}, "Ge1": {"Vzz_1e21_V_per_m2": -12.8, "asymmetry": 0.0, "isotope": "73Ge", "quadrupole_coupling_size_MHz": 60.8, "highest_NQR_line_MHz": 10.1}, "Ge2": {"Vzz_1e21_V_per_m2": -14.3, "asymmetry": 0.0, "isotope": "73Ge", "quadrupole_coupling_size_MHz": 67.7, "highest_NQR_line_MHz": 11.3}, "Ge3": {"Vzz_1e21_V_per_m2": -8.8, "asymmetry": 0.0, "isotope": "73Ge", "quadrupole_coupling_size_MHz": 41.7, "highest_NQR_line_MHz": 6.95}}}, "structure": {"cell": {"a": 5.433, "c": 7.858}, "sites": [["Sc", "1a", 0, 0, 0], ["Ru", "6i", 0.5, 0, 0.2497], ["Ge", "2c", "1/3", "2/3", 0], ["Ge", "2d", "1/3", "2/3", 0.5], ["Ge", "2e", 0, 0, 0.3425]], "relaxed_in": "r²SCAN", "starting_structure": "a guess, made by putting other elements into another crystal's structure, and relaxing or resizing it with learned potentials"}, "ground_state": {"method": "r²SCAN", "program": "dft", "energy_above_hull_meV_per_atom": 169, "magnetic_order": "antiferromagnetic", "kind_of_order_is_decided_in_this_method": false}, "notes_on_the_results": {"notes": ["At Ru, Ge1, Ge2 and Ge3, a coarser mesh of k-points may change the gradient by up to a quarter, or by 0.04 × 10²¹ V/m² where it is small.", "Where the asymmetry is near 1, Vzz's sign and axis say little.", "The remaining notes are on the crystal's structure and ground state.", "The magnetic order is undecided, since the lowest states are too close to rank with confidence.", "The ground state leaves out spin–orbit coupling, which is strong on Ru, and can change or remove the moments, and with them the order and any gap."]}, "run_times": {"this_property": ["r²SCAN single point with electric field gradients, 2 runs (26 atoms, spin-polarised): 28 s (192 k-points) and 75 s (400 k-points) on 16 vCPUs (Intel Xeon)."]}}